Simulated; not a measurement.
{"material": "amorphous AlN", "defect": "Sc in place of Al", "method": "These results are calculated by density functional theory, in the hybrid HSE06 unless a key names another functional. The film is modelled by 6 periodic cells, with no surface, which were chosen from 12 for a low energy and a wide gap. First the learned potential PET-MAD-S 1.6 quenched them from the melt at about 100 K/ps, with springs to keep hot anions from pairing. r²SCAN then aged each by keeping whichever of over 100 local disturbances lowered it, and r²SCAN+rVV10 relaxed it to zero stress. Plain r²SCAN then relaxed its atoms once more. Each site is a random Al atom of a cell. The film only relaxes about the defect, and isn't melted or annealed with it, so an impurity that was there during growth may be bonded otherwise. Our plane-wave PAW DFT code relaxed each charge at fixed volume and spin, first in r²SCAN (500 eV) from distorted starts and from the neighbouring charges' structures, and then in HSE06 (450 eV) from the best of those, at the k-point (¼, ¼, ¼), with Γ too for the band edges. Spin–orbit coupling and zero-point motion are left out. Charged cells have Kumagai and Oba's correction, and vertical levels that of Gake et al., both in our own code, with the film's dielectric constants from perturbation theory in r²SCAN, at Γ in one to three of its cells.", "known_error": "In our tests, mostly on vacancies, H and main-group guests in oxides and nitrides, a site's thermodynamic level in HSE06 moved by 0.05 eV in VASP at the same structures (root mean square), by 0.2 in a cell four times as large, and by 0.2 with 60% more starts, which moved a mean of six sites by 0.1. Most hardly moved, and a few by 1 eV or more. Those starts moved HSE06's vertical levels by 0.4 eV, and formation energies in both HSE06 and r²SCAN by 0.2, apart from two sites in Si₃N₄. Where we compared them, HSE06's gaps of such cells lay from about 1.5 eV under measured ones (SiO₂ and AlN) to about 1 over (Nb₂O₅), so whether a level near an edge is in a real film's gap isn't settled.", "check_against_measurements": "We found no measured level of an identified defect in an amorphous nitride. In HSE06, eleven vertical levels in amorphous oxides were 0.9 eV from measured absorption, photoemission and detrapping energies (root mean square), which misses our bar of 0.6, though an absorption also has the attraction that these leave out. The error in a change was 1.2 eV, against 2.1 for predicting none. HSE06's thermodynamic levels in two silicate glasses failed against redox potentials in melts: under 80% of pairs were in order, and changes were worse than predicting none. A melt compensates each charge and these cells don't, and the errors follow the defect's charge, by about 1 eV for each unit.", "definitions": "A level is the Fermi level at which two relaxed charges are equal in energy, whatever barrier lies between them. A vertical level keeps the atoms of its first charge, and has no attraction between electron and hole. Each method's edges are its own highest filled and lowest empty levels of the same cell with nothing added. They can be tail states, and they and the film's own traps can lie on the miscoordinated atoms that a fast quench leaves. U is the level at which a charge gains an electron less that at which it loses one. It is given only at sites where every carrier is on or beside the defect, and the spin on the Sc changes in both steps with no bond between anions made or broken, so its mean needn't be the difference of the mean levels. A carrier counts as spread if under about half of it lies in a sphere of 15 atoms' volume. So small a cell can't hold a shallow, hydrogen-like state. A state with no unpaired electron is spin-restricted. Each method has its own state of each charge, which is the lowest that it found, except that one with a spread carrier has to be 0.7 eV lower to count, and one with a carrier trapped elsewhere 0.5 eV. Charges that weren't tried can be lower, as the film itself can trap further carriers. A bond is any contact within 0.45 Å of the covalent radii's sum that no third atom bridges at over 80°. Formation energies have the Fermi level at the method's own valence edge, and exchange atoms with hcp Sc and fcc Al. They leave out what the glass itself gained, where undoing the defect shows a gain. If the Sc held all the change, its formal valence would be the charge plus 3. An atom's spin or share is that in its Voronoi cell.", "charges_tried": ["+1", "0", "−1"], "site": "2 of 6", "place_angstrom": [6.17, 9.57, 2.76], "bonds_of_the_Al_that_was_there_in_r2scan": "N at 1.82, N at 1.91, N at 1.96, N at 1.97 Å", "the_host_cells_atoms_by_number_of_bonds_in_r2scan": {"Al": {"4": 53, "5": 1}, "N": {"3": 3, "4": 47, "5": 4}}, "structure_before_relaxing_made_from_the_r2scan_host": {"lattice_angstrom": [[10.742, 0.172, 0.075], [0.171, 10.471, 0.019], [0.075, 0.019, 10.5]], "positions_angstrom": {"Al1": [9.69, 9.72, 7.01], "Al2": [7.96, 9.55, 8.85], "Al3": [1.44, 8.72, 1.85], "Al4": [10.16, 3.33, 4.6], "Al5": [1.28, 1.57, 2.38], "Al6": [2.78, 4.2, 3.59], "Al7": [6.83, 9.28, 5.99], "Al8": [10.4, 0.65, 5.07], "Al9": [3.72, 4.51, 6.25], "Al10": [6.94, 7.58, 0.32], "Al11": [4.84, 2.05, 5.24], "Al12": [8.0, 5.12, 9.97], "Al13": [9.15, 7.67, 5.15], "Al14": [3.3, 7.26, 6.69], "Al15": [6.4, 3.87, 7.47], "Al16": [8.23, 5.8, 2.76], "Al17": [10.28, 2.61, 10.4], "Al18": [5.05, 0.64, 0.09], "Al19": [1.23, 2.84, 7.43], "Al20": [0.98, 8.17, 5.29], "Al21": [10.29, 7.04, 7.98], "Al22": [7.89, 0.33, 0.85], "Al23": [9.66, 4.16, 7.92], "Al24": [7.35, 6.65, 7.87], "Al25": [6.03, 6.6, 5.17], "Al26": [0.75, 3.98, 2.06], "Al27": [9.0, 8.18, 1.91], "Al28": [2.38, 1.64, 5.2], "Al29": [8.74, 3.0, 1.98], "Al30": [2.7, 0.1, 10.37], "Al31": [10.61, 9.78, 9.91], "Al32": [7.98, 2.14, 9.49], "Al33": [5.94, 2.25, 2.35], "Al34": [1.61, 10.34, 7.5], "Al35": [5.25, 5.43, 2.08], "Al36": [3.67, 3.27, 0.72], "Al37": [10.5, 6.81, 0.25], "Al38": [5.08, 8.67, 8.66], "Al39": [6.81, 4.18, 4.36], "Al40": [0.39, 6.34, 3.15], "Al41": [6.09, 0.75, 7.74], "Al42": [3.8, 10.45, 2.84], "Al43": [4.26, 8.19, 0.99], "Al44": [1.86, 4.78, 9.13], "Al45": [0.87, 5.23, 5.67], "Al46": [8.82, 1.64, 6.78], "Al47": [7.56, 1.15, 4.05], "Al48": [3.49, 7.35, 3.75], "Al49": [4.03, 9.53, 5.79], "Al50": [2.53, 5.95, 1.22], "Al51": [3.65, 2.29, 8.17], "Al52": [4.74, 5.85, 9.6], "Al53": [2.29, 7.85, 9.4], "N54": [0.79, 4.61, 3.87], "N55": [3.53, 5.72, 2.81], "N56": [0.39, 3.41, 9.02], "N57": [9.34, 7.14, 3.39], "N58": [7.48, 7.48, 6.11], "N59": [5.32, 9.75, 7.14], "N60": [4.55, 7.74, 5.32], "N61": [1.57, 7.81, 3.53], "N62": [0.93, 6.51, 9.1], "N63": [2.83, 3.93, 7.79], "N64": [2.39, 3.09, 2.1], "N65": [3.68, 1.76, 9.99], "N66": [10.7, 3.88, 6.39], "N67": [8.13, 2.98, 7.82], "N68": [7.93, 10.48, 7.16], "N69": [1.64, 9.71, 9.27], "N70": [3.88, 7.24, 8.48], "N71": [10.51, 8.65, 0.97], "N72": [5.34, 3.69, 1.46], "N73": [2.52, 7.71, 0.72], "N74": [2.37, 1.4, 7.1], "N75": [3.26, 4.91, 10.36], "N76": [5.11, 0.66, 1.93], "N77": [10.51, 0.79, 7.04], "N78": [9.68, 8.77, 8.57], "N79": [5.3, 2.29, 7.2], "N80": [2.29, 8.91, 6.43], "N81": [6.5, 5.85, 3.45], "N82": [7.02, 9.94, 4.32], "N83": [5.84, 4.86, 5.97], "N84": [10.11, 9.33, 5.25], "N85": [6.37, 5.2, 8.84], "N86": [0.86, 1.57, 4.19], "N87": [4.47, 8.69, 2.73], "N88": [8.46, 3.47, 0.13], "N89": [6.22, 2.47, 4.19], "N90": [2.58, 5.88, 5.79], "N91": [8.96, 5.8, 8.41], "N92": [6.87, 8.1, 9.02], "N93": [9.37, 0.86, 10.11], "N94": [3.4, 3.2, 4.99], "N95": [10.62, 6.93, 6.13], "N96": [10.56, 2.64, 1.69], "N97": [3.75, 0.51, 4.64], "N98": [8.46, 6.46, 0.81], "N99": [8.97, 1.82, 4.99], "N100": [5.36, 6.72, 0.66], "N101": [0.66, 5.66, 1.41], "N102": [6.74, 0.72, 9.64], "N103": [7.73, 1.5, 2.19], "N104": [7.48, 9.09, 1.38], "N105": [2.2, 10.48, 1.74], "N106": [8.65, 4.13, 3.47], "N107": [4.48, 9.54, 10.19], "Sc108": [6.17, 9.57, 2.76]}}, "gap_in_hse06_ev": 3.49, "gap_in_r2scan_ev": 2.74, "levels": [{"charges": "+1/0", "above_valence_edge_in_hse06_ev": 0.2, "below_conduction_edge_in_hse06_ev": 3.29, "above_valence_edge_in_r2scan_ev": 0.02, "notes_on_hse06": ["Here the spin changes on the atoms beside the Sc, and hardly on the Sc itself."]}, {"charges": "0/−1", "above_valence_edge_in_hse06_ev": 3.29, "below_conduction_edge_in_hse06_ev": 0.19, "above_valence_edge_in_r2scan_ev": 2.59, "notes_on_hse06": ["Here a carrier lies mainly on the film's atoms beyond the defect's first neighbours at charge −1, in a trap that the film has anyway or that the defect made."]}], "vertical_levels": [{"from_charge": "+1", "to_charge": "0", "above_valence_edge_in_hse06_ev": 1.03, "below_conduction_edge_in_hse06_ev": 2.46}], "states_in_hse06": [{"charge": "+1", "unpaired_electrons": 1, "carriers": "on or beside the defect", "lowest_of_the_charges_tried_at_fermi_levels": "below 0.20 eV", "formation_energy_in_r2scan_ev": -0.55, "correction_included_in_hse06_ev": 0.29, "bonds_of_the_added_Sc": "N at 2.07, N at 2.09, N at 2.11, N at 2.12 Å", "atoms_with_most_spin": [{"atom": "N82", "spin": 0.83, "from_the_added_atom_angstrom": 2.1, "bonds": "Al at 1.86, Al at 1.90, Sc at 2.09 Å"}], "other_minima": [{"uncorrected_energy_over_this_in_hse06_ev": -0.28, "unpaired_electrons": 1, "carriers": "some trapped elsewhere in the film"}, {"uncorrected_energy_over_this_in_hse06_ev": 0.39, "unpaired_electrons": 1}], "unpaired_electrons_tried_in_either_method": [1], "starts": {"HSE06": 3, "r²SCAN": 11}, "largest_force_ev_per_angstrom": 0.02, "relaxed_positions_of_atoms_that_moved_over_0.15_angstrom": {"Al7": [6.85, 9.24, 6.19], "Al27": [9.02, 7.96, 1.68], "Al37": [11.25, 7.11, 0.27], "Al43": [4.11, 8.16, 0.96], "Al53": [2.4, 7.95, 9.23], "N62": [1.08, 6.56, 8.96], "N73": [2.36, 7.64, 0.63], "N82": [7.03, 10.05, 4.52], "N87": [4.22, 8.66, 2.71], "N98": [8.19, 6.37, 0.91], "N104": [7.58, 9.06, 1.2], "Sc108": [6.16, 9.41, 2.73]}}, {"charge": "0", "unpaired_electrons": 0, "lowest_of_the_charges_tried_at_fermi_levels": "above 0.20 eV and below 3.29 eV", "formation_energy_in_r2scan_ev": -0.53, "bonds_of_the_added_Sc": "N at 1.96, N at 2.13, N at 2.16, N at 2.17 Å", "unpaired_electrons_tried_in_either_method": [0], "starts": {"HSE06": 1, "r²SCAN": 8}, "largest_force_ev_per_angstrom": 0.016, "relaxed_positions_of_atoms_that_moved_over_0.15_angstrom": {"Al27": [9.03, 7.98, 1.68], "Al37": [11.27, 7.11, 0.26], "Al53": [2.41, 7.95, 9.22], "N62": [1.09, 6.56, 8.96], "N73": [2.37, 7.64, 0.63], "N87": [4.22, 8.66, 2.71], "N98": [8.2, 6.37, 0.91], "N104": [7.61, 9.06, 1.17], "Sc108": [6.21, 9.41, 2.79]}}, {"charge": "−1", "unpaired_electrons": 1, "carriers": "some trapped elsewhere in the film", "lowest_of_the_charges_tried_at_fermi_levels": "above 3.29 eV", "formation_energy_in_r2scan_ev": 2.06, "correction_included_in_hse06_ev": 0.05, "bonds_of_the_added_Sc": "N at 1.97, N at 2.09, N at 2.14, N at 2.14 Å", "atoms_with_most_spin": [{"atom": "Al27", "spin": 0.32, "from_the_added_atom_angstrom": 3.2, "bonds": "N at 1.84, N at 1.85, N at 1.89 Å"}, {"atom": "Al22", "spin": 0.25, "from_the_added_atom_angstrom": 3.1, "bonds": "N at 1.78, N at 1.88, N at 1.89 Å"}], "other_minima": [{"uncorrected_energy_over_this_in_hse06_ev": 0.35, "unpaired_electrons": 1}, {"uncorrected_energy_over_this_in_hse06_ev": 0.78, "unpaired_electrons": 1, "carriers": "on or beside the defect"}], "unpaired_electrons_tried_in_either_method": [1], "starts": {"HSE06": 3, "r²SCAN": 12}, "largest_force_ev_per_angstrom": 0.021, "relaxed_positions_of_atoms_that_moved_over_0.15_angstrom": {"Al2": [7.95, 9.62, 8.99], "Al22": [8.38, 0.29, 1.18], "Al27": [9.24, 8.57, 2.19], "N82": [7.08, 10.02, 4.45], "N87": [4.31, 8.69, 2.74], "N98": [8.46, 6.31, 0.75], "N104": [7.69, 9.09, 1.24]}}]}